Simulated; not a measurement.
{"material": "amorphous Y₀.₇Al₀.₃O₁.₀₉N₀.₂₇ on monolayer WS₂", "family": "amorphous insulators on monolayer channels", "design": {"channel": "WS2", "host": "Y", "guest": "Al", "share": 0.3, "nitrogen": 0.2}, "what": "one periodic stack of amorphous Y₀.₇Al₀.₃O₁.₀₉N₀.₂₇ and monolayer WS₂, with two interfaces", "formula": "Al15W12Y35H8N14O58S24", "method": "A stack is periodic, with one perfect trigonal prismatic sheet of 12 formula units between the two faces of a film of the insulator. The film was melted and quenched alone by the learned potential PET-MAD, with every mass set to 25 u, and four hydrogens on each face, which extra anions balance (two H₂O in an oxide). Restraints kept it within 21 Å, the anions apart, and each hydrogen on an anion near its face. That potential, with D3's dispersion, laid the sheet on the film and set the stack's height. Then r²SCAN+rVV10 relaxed its atoms for up to about eight steps at Γ, and r²SCAN at one other k-point lined up the sheet and the film's middle by the potentials at their atoms. The insulator's edges are medians over 6 cells of the glass alone, which PET-MAD quenched and r²SCAN relaxed. They are from PBE0 with 1/ε∞ of exact exchange, in one snapshot of PET-MAD's zero-point and 300 K vibrations. The sheet is cut from the 2H crystal, as r²SCAN+rVV10 relaxes that. Its edges are the free sheet's in HSE06, each moved as spin–orbit coupling moves r²SCAN's. The code is our DFT code, but for the crystal, the spin–orbit shifts and the glass's ε∞, which are VASP's.", "check_against_measurements": {"summary": "This method failed its check, against 20 barriers for holes by photoemission on MoS₂ and WS₂ of one or more layers. A change of insulator was 1.31 eV off (root mean square), where 0.5 was allowed and predicting no change gives 1.28. The values were 1.0 eV off, and the worst, one each of TiO₂ and ZnO, 2.5 eV. Three changes of channel on silica were 0.95 eV off, against 0.57. Six conduction edges by internal photoemission were from 0.4 eV too low to 1.4 eV too high. These figures are from before hydrogen was tethered to the anions in the melt. The channel's gap, which the barrier for electrons subtracts, is unchecked, as are the density, the permittivity and the bonds.", "properties": {}}, "caveats": ["The barriers rest on the dipoles of the film's faces, which the potential and the assumed amount of hydrogen set, and the standard errors leave that out. The potential feels no long-range field, and nothing keeps a film unpolarised. So a stack's barriers are for the film's middle, between faces whose own can differ by 2 eV. An insulator that is grown on a sheet may meet it quite differently, and its screening of the sheet's gap isn't included.", "A stack has a gap if r²SCAN gives it over 0.3 eV at its one k-point. The others are averaged in, and the mean is unsound if they are the majority.", "By our own rule, a cell is partly crystallised if its cations' strongest Bragg peak is over half a perfect crystal's. Glassy ones have 0.15 to 0.4 of it, and some lie between.", "The hybrid's gaps of these glasses can miss those of real films by about 2 eV either way. Silica's is 9.9 eV against a measured 8.9 (Afanas'ev and Stesmans, 2000).", "The quick quench leaves defects in some films, such as molecules of water, or silicon with under four anions."], "against_photoemission": "This very pair wasn't compared. In the check's Y₂O₃ on monolayer WS₂, the barrier for holes is 1.40 eV below one group's measured value. Nitrogen moves the valence edge, and this design may miss by another amount.", "this_stack": {"electron_barrier_ev": 2.43, "hole_barrier_ev": -0.056, "r2scan_gap_at_one_k_point_ev": 1.05}, "mean_of_all_stacks": {"electron_barrier_ev": 2.818, "hole_barrier_ev": -0.444, "percent_with_a_gap": 75.0}, "partly_crystallised": false, "strongest_bragg_peak_of_the_cations": 0.288, "closest_pair_across_without_hydrogen": {"atoms": "S–O", "angstrom": 3.01}, "hydrogens_on_no_anion": 0, "oxygens_with_two_or_more_hydrogens": 0, "quench_ps": 14.4, "structure_from_learned_potential": {"lattice_angstrom": [[10.97, 0.0, 0.0], [-5.485, 9.5, 0.0], [0.0, 0.0, 25.689]], "sites_fractional": [["W", 0.1676, 0.658, 0.0588], ["S", 0.8337, 0.325, 0.9979], ["S", 0.8353, 0.3255, 0.1197], ["W", 0.3362, 0.9934, 0.059], ["S", 0.001, 0.6567, 0.9976], ["S", 0.0016, 0.6585, 0.1191], ["W", 0.1674, 0.1591, 0.0578], ["S", 0.8341, 0.8254, 0.997], ["S", 0.836, 0.8266, 0.118], ["W", 0.3328, 0.4908, 0.058], ["S", 0.0004, 0.1593, 0.997], ["S", 0.0014, 0.1588, 0.1187], ["W", 0.5019, 0.8262, 0.0588], ["S", 0.1667, 0.4919, 0.9975], ["S", 0.1668, 0.4915, 0.1197], ["W", 0.4994, 0.3244, 0.059], ["S", 0.1685, 0.9908, 0.9983], ["S", 0.1657, 0.9899, 0.1175], ["W", 0.6673, 0.6595, 0.0579], ["S", 0.3341, 0.3249, 0.9972], ["S", 0.3324, 0.3248, 0.119], ["W", 0.8344, 0.9927, 0.0581], ["S", 0.5004, 0.6592, 0.9973], ["S", 0.4988, 0.6576, 0.118], ["W", 0.6671, 0.1589, 0.0593], ["S", 0.3355, 0.8265, 0.9993], ["S", 0.3344, 0.8253, 0.1196], ["W", 0.8347, 0.4914, 0.0588], ["S", 0.5015, 0.1595, 0.9981], ["S", 0.5006, 0.1595, 0.1204], ["W", 0.9999, 0.823, 0.0577], ["S", 0.6674, 0.4914, 0.9981], ["S", 0.6677, 0.4937, 0.1191], ["W", 0.0007, 0.3252, 0.0583], ["S", 0.6673, 0.993, 0.9978], ["S", 0.6681, 0.9919, 0.1201], ["N", 0.8236, 0.9516, 0.6799], ["N", 0.591, 0.0271, 0.7051], ["Y", 0.1493, 0.5152, 0.8369], ["Y", 0.486, 0.7391, 0.4071], ["N", 0.9134, 0.4625, 0.442], ["N", 0.1842, 0.108, 0.2282], ["O", 0.785, 0.3933, 0.2451], ["Y", 0.6149, 0.9821, 0.5059], ["Y", 0.4109, 0.473, 0.3136], ["O", 0.353, 0.6508, 0.6788], ["N", 0.233, 0.6301, 0.4071], ["Y", 0.1102, 0.7621, 0.7627], ["Y", 0.8866, 0.8594, 0.747], ["O", 0.613, 0.3445, 0.3866], ["N", 0.9914, 0.3059, 0.7718], ["Y", 0.213, 0.2254, 0.4318], ["Al", 0.9698, 0.9631, 0.5116], ["O", 0.6271, 0.9673, 0.5926], ["Y", 0.8233, 0.1279, 0.7182], ["O", 0.8995, 0.2888, 0.6523], ["O", 0.9895, 0.569, 0.8125], ["Al", 0.3552, 0.206, 0.2652], ["Y", 0.6985, 0.1814, 0.2762], ["Al", 0.7948, 0.4109, 0.3825], ["O", 0.6599, 0.7282, 0.2191], ["N", 0.3837, 0.1235, 0.6973], ["Y", 0.3803, 0.4916, 0.6279], ["Y", 0.4841, 0.0819, 0.7653], ["O", 0.6461, 0.6149, 0.3108], ["O", 0.1245, 0.481, 0.312], ["Y", 0.2648, 0.5647, 0.5065], ["O", 0.9635, 0.8187, 0.5475], ["Y", 0.992, 0.5624, 0.2719], ["O", 0.1888, 0.2768, 0.6526], ["Y", 0.641, 0.8299, 0.2895], ["O", 0.8882, 0.3527, 0.5517], ["O", 0.0479, 0.5903, 0.7078], ["Al", 0.3568, 0.8562, 0.8425], ["Al", 0.54, 0.4305, 0.4221], ["N", 0.5509, 0.9484, 0.8418], ["Y", 0.8801, 0.4344, 0.7533], ["O", 0.5452, 0.9641, 0.3061], ["O", 0.1487, 0.1446, 0.7932], ["O", 0.0587, 0.3456, 0.8872], ["O", 0.1982, 0.506, 0.5887], ["Y", 0.8217, 0.7147, 0.3731], ["O", 0.8111, 0.9967, 0.7941], ["O", 0.6214, 0.3236, 0.7561], ["Al", 0.1584, 0.0159, 0.8322], ["Y", 0.9874, 0.1659, 0.8437], ["N", 0.5093, 0.4571, 0.6869], ["O", 0.5719, 0.9685, 0.4185], ["Y", 0.1545, 0.653, 0.6362], ["O", 0.92, 0.6936, 0.2332], ["O", 0.1504, 0.362, 0.4671], ["Al", 0.3813, 0.9577, 0.3075], ["O", 0.0454, 0.766, 0.4102], ["Al", 0.6408, 0.8632, 0.81], ["N", 0.1411, 0.685, 0.5106], ["Al", 0.1423, 0.862, 0.3552], ["Y", 0.6872, 0.5358, 0.2369], ["Y", 0.1945, 0.059, 0.6515], ["O", 0.6956, 0.5199, 0.5529], ["Y", 0.22, 0.9164, 0.5331], ["O", 0.873, 0.5553, 0.3397], ["O", 0.918, 0.5555, 0.6145], ["O", 0.5641, 0.7524, 0.7536], ["Y", 0.0411, 0.2837, 0.5934], ["O", 0.1205, 0.0299, 0.4741], ["Y", 0.5766, 0.8353, 0.6732], ["O", 0.4134, 0.47, 0.3977], ["O", 0.7116, 0.8419, 0.3716], ["Al", 0.0964, 0.6549, 0.4408], ["N", 0.2103, 0.7835, 0.305], ["O", 0.3181, 0.0042, 0.3671], ["O", 0.0287, 0.1798, 0.3782], ["Y", 0.4834, 0.1153, 0.4278], ["Y", 0.0549, 0.3909, 0.3954], ["O", 0.7828, 0.8926, 0.5054], ["Y", 0.5103, 0.3068, 0.5439], ["O", 0.6431, 0.2335, 0.496], ["O", 0.8301, 0.1569, 0.4647], ["Al", 0.3684, 0.6584, 0.7504], ["O", 0.0057, 0.0845, 0.5645], ["Y", 0.0424, 0.0958, 0.302], ["O", 0.3054, 0.9891, 0.8302], ["O", 0.7785, 0.6347, 0.7293], ["O", 0.4269, 0.2789, 0.4605], ["Y", 0.9142, 0.5965, 0.5306], ["O", 0.0645, 0.8835, 0.7007], ["O", 0.3392, 0.1266, 0.5813], ["Y", 0.7883, 0.0662, 0.3871], ["Al", 0.8194, 0.3645, 0.6148], ["O", 0.0156, 0.8585, 0.812], ["O", 0.6769, 0.726, 0.8333], ["Al", 0.2489, 0.6538, 0.3349], ["O", 0.2738, 0.2376, 0.3212], ["O", 0.2669, 0.8731, 0.6156], ["O", 0.4844, 0.7348, 0.4914], ["O", 0.465, 0.3807, 0.2463], ["O", 0.1085, 0.0716, 0.889], ["O", 0.4486, 0.116, 0.2705], ["O", 0.4184, 0.4672, 0.5448], ["O", 0.8052, 0.2671, 0.3537], ["O", 0.4145, 0.9864, 0.4967], ["O", 0.2592, 0.7204, 0.8878], ["O", 0.6284, 0.6995, 0.6103], ["Y", 0.5674, 0.5339, 0.7687], ["Al", 0.5324, 0.3034, 0.6921], ["N", 0.6385, 0.3126, 0.6319], ["Y", 0.4897, 0.0608, 0.6317], ["O", 0.4194, 0.6782, 0.3207], ["Y", 0.1897, 0.3126, 0.7409], ["O", 0.0119, 0.8993, 0.3303], ["Y", 0.8083, 0.9216, 0.5978], ["Al", 0.8251, 0.3043, 0.4872], ["O", 0.6787, 0.596, 0.4421], ["N", 0.3323, 0.4982, 0.7842], ["N", 0.308, 0.7655, 0.7808], ["O", 0.8236, 0.0607, 0.2871], ["Y", 0.7253, 0.5752, 0.645], ["Y", 0.6234, 0.6552, 0.5207], ["H", 0.9624, 0.7923, 0.2406], ["H", 0.6631, 0.7597, 0.184], ["H", 0.1677, 0.0178, 0.2107], ["H", 0.1851, 0.1676, 0.1975], ["H", 0.1101, 0.0389, 0.9235], ["H", 0.7429, 0.7412, 0.8607], ["H", 0.6041, 0.0078, 0.8733], ["H", 0.2651, 0.7324, 0.925]]}, "structure_after_r2scan": {"lattice_angstrom": [[10.97, 0.0, 0.0], [-5.485, 9.5, 0.0], [0.0, 0.0, 25.689]], "sites_fractional": [["W", 0.2163, 0.6782, 0.0537], ["S", 0.8825, 0.3456, 0.9925], ["S", 0.8833, 0.3453, 0.1155], ["W", 0.3839, 0.0124, 0.0541], ["S", 0.0483, 0.677, 0.9927], ["S", 0.0508, 0.6784, 0.1149], ["W", 0.2153, 0.1779, 0.0533], ["S", 0.8821, 0.8445, 0.9931], ["S", 0.8835, 0.8457, 0.1146], ["W", 0.3818, 0.511, 0.0532], ["S", 0.049, 0.1801, 0.9925], ["S", 0.0494, 0.1794, 0.1146], ["W", 0.5502, 0.8449, 0.0539], ["S", 0.2149, 0.5107, 0.9922], ["S", 0.2161, 0.5116, 0.1148], ["W", 0.5487, 0.3448, 0.0541], ["S", 0.2174, 0.0112, 0.9926], ["S", 0.2165, 0.011, 0.114], ["W", 0.7149, 0.6778, 0.054], ["S", 0.3824, 0.3442, 0.9922], ["S", 0.381, 0.3444, 0.1146], ["W", 0.8834, 0.0128, 0.0538], ["S", 0.5492, 0.6782, 0.9923], ["S", 0.5466, 0.6765, 0.1143], ["W", 0.7168, 0.1794, 0.0542], ["S", 0.3852, 0.847, 0.9936], ["S", 0.3833, 0.8449, 0.1151], ["W", 0.8824, 0.5113, 0.0544], ["S", 0.5503, 0.1792, 0.993], ["S", 0.5498, 0.1789, 0.1155], ["W", 0.0499, 0.8443, 0.0536], ["S", 0.7158, 0.5113, 0.9932], ["S", 0.7147, 0.5116, 0.1156], ["W", 0.0488, 0.3455, 0.0535], ["S", 0.7168, 0.0128, 0.9927], ["S", 0.7165, 0.0118, 0.1152], ["N", 0.8106, 0.9523, 0.6811], ["N", 0.5774, 0.0233, 0.7049], ["Y", 0.1305, 0.5023, 0.8382], ["Y", 0.48, 0.729, 0.4096], ["N", 0.8991, 0.4618, 0.4416], ["N", 0.1733, 0.0995, 0.2268], ["O", 0.7796, 0.3833, 0.2456], ["Y", 0.6028, 0.9789, 0.5067], ["Y", 0.3878, 0.4645, 0.314], ["O", 0.3376, 0.6467, 0.6807], ["N", 0.2205, 0.6249, 0.4097], ["Y", 0.0923, 0.7567, 0.7658], ["Y", 0.8711, 0.8552, 0.7468], ["O", 0.598, 0.3415, 0.3875], ["N", 0.9801, 0.3017, 0.7758], ["Y", 0.1957, 0.2203, 0.4371], ["Al", 0.9537, 0.9569, 0.5135], ["O", 0.6119, 0.9609, 0.593], ["Y", 0.8077, 0.1253, 0.7195], ["O", 0.8864, 0.2853, 0.6535], ["O", 0.9753, 0.5631, 0.8151], ["Al", 0.3452, 0.2028, 0.2642], ["Y", 0.688, 0.1741, 0.2786], ["Al", 0.7795, 0.4075, 0.3823], ["O", 0.684, 0.7318, 0.2231], ["N", 0.3683, 0.1188, 0.6983], ["Y", 0.3642, 0.4863, 0.6302], ["Y", 0.4621, 0.0671, 0.7645], ["O", 0.6244, 0.6078, 0.3165], ["O", 0.1182, 0.4764, 0.3144], ["Y", 0.2504, 0.5649, 0.5088], ["O", 0.9448, 0.8138, 0.5508], ["Y", 0.9858, 0.5539, 0.2743], ["O", 0.1735, 0.2731, 0.6542], ["Y", 0.6303, 0.8238, 0.2908], ["O", 0.8728, 0.3513, 0.5526], ["O", 0.0325, 0.5866, 0.7109], ["Al", 0.3427, 0.8524, 0.844], ["Al", 0.5193, 0.4239, 0.422], ["N", 0.5358, 0.9371, 0.8457], ["Y", 0.8637, 0.4294, 0.7556], ["O", 0.5319, 0.9567, 0.3051], ["O", 0.1424, 0.1481, 0.7999], ["O", 0.0441, 0.3362, 0.8913], ["O", 0.185, 0.505, 0.5908], ["Y", 0.8081, 0.7122, 0.3765], ["O", 0.7959, 0.9912, 0.7951], ["O", 0.6102, 0.3147, 0.7567], ["Al", 0.1414, 0.0097, 0.8358], ["Y", 0.9696, 0.1582, 0.8446], ["N", 0.4932, 0.4504, 0.689], ["O", 0.5592, 0.9612, 0.4191], ["Y", 0.1415, 0.6501, 0.6398], ["O", 0.9176, 0.6762, 0.2272], ["O", 0.1327, 0.3574, 0.4719], ["Al", 0.3684, 0.9514, 0.3075], ["O", 0.0297, 0.758, 0.409], ["Al", 0.6268, 0.8563, 0.812], ["N", 0.1263, 0.6836, 0.5115], ["Al", 0.1288, 0.8568, 0.355], ["Y", 0.686, 0.5288, 0.2497], ["Y", 0.181, 0.0543, 0.6522], ["O", 0.6824, 0.5159, 0.5532], ["Y", 0.2069, 0.9133, 0.5346], ["O", 0.8447, 0.5473, 0.3359], ["O", 0.9039, 0.5507, 0.6175], ["O", 0.5488, 0.7479, 0.755], ["Y", 0.0288, 0.2821, 0.5941], ["O", 0.1034, 0.0199, 0.4756], ["Y", 0.5615, 0.8303, 0.6741], ["O", 0.386, 0.4543, 0.3977], ["O", 0.704, 0.8416, 0.372], ["Al", 0.0819, 0.651, 0.442], ["N", 0.197, 0.7756, 0.3059], ["O", 0.3053, 0.9987, 0.3668], ["O", 0.019, 0.1754, 0.3798], ["Y", 0.4696, 0.1095, 0.4289], ["Y", 0.043, 0.386, 0.3986], ["O", 0.7682, 0.8891, 0.5052], ["Y", 0.4965, 0.3033, 0.5449], ["O", 0.629, 0.2295, 0.496], ["O", 0.8194, 0.1586, 0.4648], ["Al", 0.3531, 0.6583, 0.7522], ["O", 0.991, 0.0818, 0.565], ["Y", 0.0306, 0.09, 0.3032], ["O", 0.2881, 0.9833, 0.8354], ["O", 0.763, 0.6306, 0.7307], ["O", 0.4117, 0.2735, 0.4617], ["Y", 0.9021, 0.5926, 0.5343], ["O", 0.0521, 0.8815, 0.7035], ["O", 0.3251, 0.1235, 0.5822], ["Y", 0.777, 0.0633, 0.3887], ["Al", 0.805, 0.3598, 0.6164], ["O", 0.9963, 0.8555, 0.814], ["O", 0.6661, 0.7208, 0.8349], ["Al", 0.2395, 0.6507, 0.3381], ["O", 0.2595, 0.2318, 0.3185], ["O", 0.2516, 0.8696, 0.6169], ["O", 0.4702, 0.7315, 0.4935], ["O", 0.459, 0.3798, 0.2473], ["O", 0.0735, 0.0444, 0.8942], ["O", 0.4354, 0.1099, 0.2703], ["O", 0.4056, 0.4625, 0.5473], ["O", 0.7924, 0.2639, 0.3549], ["O", 0.4021, 0.9841, 0.498], ["O", 0.2423, 0.7114, 0.8876], ["O", 0.6164, 0.6963, 0.6125], ["Y", 0.5505, 0.5321, 0.77], ["Al", 0.519, 0.2977, 0.6943], ["N", 0.6243, 0.3095, 0.6333], ["Y", 0.4768, 0.0575, 0.632], ["O", 0.409, 0.6756, 0.323], ["Y", 0.1777, 0.3085, 0.7433], ["O", 0.997, 0.8922, 0.3302], ["Y", 0.7961, 0.9193, 0.5998], ["Al", 0.811, 0.3033, 0.4878], ["O", 0.6486, 0.5952, 0.4415], ["N", 0.3152, 0.4973, 0.7862], ["N", 0.3007, 0.7765, 0.7793], ["O", 0.8115, 0.0565, 0.2887], ["Y", 0.7096, 0.5683, 0.6469], ["Y", 0.6093, 0.6521, 0.5239], ["H", 0.958, 0.776, 0.2315], ["H", 0.7323, 0.7776, 0.1916], ["H", 0.158, 0.008, 0.2113], ["H", 0.1655, 0.1529, 0.1958], ["H", 0.015, 0.9591, 0.9133], ["H", 0.7518, 0.7454, 0.8535], ["H", 0.592, 0.0023, 0.8755], ["H", 0.2694, 0.7186, 0.9234]]}, "definitions": "The barrier for holes is the channel's valence edge less the insulator's, and that for electrons is the insulator's conduction edge less the channel's. By our own rule, the glass's valence edge passes over one filled level for every 20 anions, which in oxides usually puts it 0.2 to 0.7 eV under the highest, and with nitrogen can put it further. Its conduction edge passes over up to as many empty levels that are spread over fewer than ten atoms.", "run_times": ["r²SCAN and HSE06 on the channel in our DFT code, 2 runs (3 to 12 atoms): 22 to 28 s each on 16 vCPUs (AMD EPYC, Intel Xeon).", "melt, quench and vibrations of the glass with PET-MAD, 6 runs (104 atoms): 1,314 to 2,002 s each on 4 vCPUs (AMD EPYC, Intel Xeon).", "r²SCAN relaxation of the glass in our DFT code, 6 runs (104 atoms): 103 to 409 s each on 16 vCPUs (AMD EPYC, Intel Xeon).", "levels of the glass in our DFT code, once with HSE06 and twice with dielectric-dependent PBE0, 6 runs (104 atoms): 169 to 601 s each on 16 vCPUs (AMD EPYC, Intel Xeon).", "melt and quench of the film with PET-MAD, 16 runs (130 atoms): 887 to 4,078 s each on 4 vCPUs (AMD EPYC, Intel Xeon).", "relaxation of the sheet on the film with PET-MAD and D3, 16 runs (166 atoms): 434 to 767 s each on 4 vCPUs (AMD EPYC).", "r²SCAN+rVV10 relaxation of the stack in our DFT code, 16 runs (166 atoms): 81 to 273 s each on 16 vCPUs (AMD EPYC, Intel Xeon)."]}